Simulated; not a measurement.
{"formula": "AlTiN2", "space_group": "P4/mmm", "property": "dilute substitutional solute", "of": {"solute": "Ca"}, "method": {"name": "r²SCAN supercell, relaxed in a fixed cell and corrected for its strain", "program": "dft", "known_error": "In pure non-magnetic metals, plain r²SCAN missed 22 measured heats of solution by 0.13 eV on average and up to 0.5, 32 changes of volume by 0.6 Å³ and up to 3.8, with transition metals' the worst, and 18 bindings with a vacancy by 0.07 eV and up to 0.2, and all three heats at saturation were 0.3 to 0.7 eV too high; no compound was checked."}, "notes": ["One atom of Ca took the place of one of Al or Ti or N in a supercell of 72 atoms that repeats every 9.3 Å, and the atoms were relaxed in the fixed cell. Each of four unlike sites was calculated.", "No site between the atoms was calculated. Each relaxation kept its starting symmetry, so a lower form with less would have been missed. Zero-point motion and the entropy of vibrations are left out.", "An element's sites are numbered in the order in which the structure lists them."], "caution": "Some of these results are doubtful; see the notes after them.", "values": {"replaces": "Al", "heat_of_solution_from_its_element_eV": -2.93, "chemical_potential_of_the_replaced_atom_for_that_heat_from_its_element_eV": -2.23, "heat_of_solution_at_saturation_eV": -1.28, "change_of_volume_Å3_per_solute_atom": 8.4}, "structure": {"cell": {"a": 2.927, "c": 4.204}, "sites": [["Al", "1a", 0, 0, 0], ["Ti", "1d", 0.5, 0.5, 0.5], ["N", "1b", 0, 0, 0.5], ["N", "1c", 0.5, 0.5, 0]], "relaxed_in": "r²SCAN", "starting_structure": "an ordered model of a disordered alloy, made by putting other elements into a structure from the Materials Project or the Crystallography Open Database and relaxing it with the learned potential PET-OMat"}, "ground_state": {"method": "r²SCAN", "program": "dft", "energy_above_hull_meV_per_atom": 267, "magnetic_order": "none"}, "notes_on_the_results": {"notes": ["Its heat of solution on Al is −2.93 eV, counted from fcc Ca (space group Fm-3m), so dissolving it gives off heat. That is for the growth of the host that favours the solute most, with a chemical potential, counted from the element at 0 K, of −2.23 eV for Al, in equilibrium with N₂ gas at 1000 K and 1 bar and solid TiN from the Materials Project. It would be −0.66 eV on Ti, 12.78 eV on N1 and 13.97 eV on N2, in the growth that favours each. So those differences aren't site preferences. In a growth in which the host is poorest in Al, the Ca prefers the site of Al to that of Ti by 2.27 eV. In a growth in which the host is poorest in Ti, the Ca prefers the site of Al to that of Ti by 2.27 eV. In a growth in which the host is poorest in N, the Ca prefers the site of Al to that of Ti by 2.27 eV. At saturation the heat on Al is −1.28 eV, with chemical potentials, counted from the elements at 0 K, of −1.65 eV for Ca and −2.23 eV for Al, in equilibrium with solid CaTiN₂. With little or no cost even then, it may dissolve far beyond the dilute limit, or form a compound that isn't listed. The host lies 267 meV per atom above its competing phases, which set the chemical potentials. Its own atoms' are on average that much higher, and one element's may be several times that, which would shift the heats.", "Relaxing moves the nearest atoms: 6 N by 0.18 Å outwards on average. By the cell's stress and the host's bulk modulus, each atom of Ca would swell the crystal by 8.4 Å³, or 93% of a mean atom's volume. For the fixed cell's strain, 0.06 eV has been taken off its energy there. For so large a misfit, larger cells changed the heats by up to 0.2 eV in our tests. No moment was put on the solute.", "The remaining notes are on the crystal's structure and ground state.", "Another structure of this formula, one from the Materials Project in space group R-3m, lies 50 meV per atom below the crystal."]}, "run_times": {"this_property": ["Choice of a supercell: 2 s on 16 vCPUs (AMD EPYC).", "r²SCAN single point, 11 runs: from 11 s (4 atoms, 4,536 k-points) to 9.4 min (72 atoms, 252 k-points, spin-polarised) on 16 vCPUs (AMD EPYC), summing to 29 min.", "r²SCAN relaxation in a fixed cell, 10 runs (72 atoms, 3×3×3 k-mesh): from 27 s (4 steps) to 2.0 min (spin-polarised, 7 steps) on 16 vCPUs (AMD EPYC), summing to 10 min.", "Together these used 10 vCPU-hours.", "Its runs, timed or not, include those on the perfect crystal, but not any shared ones behind its elements' energies and its competing phases."]}}